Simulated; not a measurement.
{"formula": "BaMg6Au4", "space_group": "P-6m2", "property": "Bader charges", "method": {"name": "r²SCAN, with Bader's analysis of the density", "program": "our DFT code", "known_error": "In our tests on over 100 crystals, our DFT code's and VASP's mean charges of an element differed by 0.01 e in the median, and by about 0.3 e at most, in perchlorates, where our DFT code's match a calculation with all the electrons."}, "notes": ["Sites are numbered by element in the order of the structure's list, and are given only where an element's atoms differ by 0.05 e or more.", "A Bader charge is not an oxidation state: in a salt it's usually smaller, and in an alloy it also counts how the atoms share the space.", "Our own script averages the atoms' charges, and gives any maximum of the density on a bond between two like atoms of a non-metal or metalloid to those atoms.", "Electrons between the atoms, as in an electride, count as an atom's unless the density has a maximum there.", "The values leave out spin–orbit coupling."], "values": {"mean_charges_e": {"Ba": 1.21, "Mg": 1.49, "Au": -2.54}, "charges_of_unlike_sites_e": {"Au1": -3.49, "Au2": -2.22}, "mean_basin_volumes_Å3": {"Ba": 27.7, "Mg": 7.3, "Au": 41.6}}, "structure": {"cell": {"a": 7.936, "c": 4.366}, "sites": [["Ba", "1a", 0, 0, 0], ["Mg", "3j", 0.5337, 0.4663, 0], ["Mg", "3k", 0.2048, 0.7952, 0.5], ["Au", "1c", "1/3", "2/3", 0], ["Au", "3k", 0.7986, 0.2014, 0.5]], "relaxed_in": "r²SCAN", "starting_structure": "a calculated one from the Alexandria database"}, "ground_state": {"method": "r²SCAN", "program": "our DFT code", "energy_above_hull_meV_per_atom": 3, "magnetic_order": "none"}, "run_times": {"this_property": ["Our DFT code, r²SCAN single point with Bader charges (11 atoms, 539 k-points): 51 s on 4 vCPUs (AMD EPYC)."]}}